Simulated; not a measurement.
{"material": "amorphous Zr₇₆Cu₂₄", "nominal_atomic_percent": {"Cu": 24.0, "Zr": 76.0}, "how_its_cells_were_made": "The learned potential PET-MAD-S 1.6 cooled 6 melts of about 100 atoms (starting temperature 1800 to 2100 K) at 14 to 42 K/ps, with its pressure corrected to DFT's, to 45% of their starting temperature, and then to 300 K in a few ps. VASP, in r²SCAN at one k-point, without spin, then relaxed each glass's atoms and volume at 0 K. So fast a quench leaves more disorder than a real glass has, and the composition may really crystallise or unmix.", "cell": "Number 6 of 6. One cell's values scatter about the glass's.", "atoms_in_the_cell": {"Cu": 24, "Zr": 76}, "structure": {"method": "A learned potential's quench, relaxed in r²SCAN by VASP.", "cubic_cell_side_angstrom": 12.697, "positions_angstrom": {"Cu": [[7.64, 8.66, 3.45], [12.37, 8.19, 4.07], [4.28, 6.59, 2.73], [9.27, 2.21, 2.06], [4.01, 5.41, 11.18], [3.74, 9.04, 2.27], [10.86, 11.87, 5.14], [0.93, 9.23, 5.92], [11.92, 5.38, 4.04], [2.36, 10.96, 7.07], [11.65, 3.72, 5.89], [4.98, 0.84, 3.51], [7.81, 4.14, 1.7], [10.31, 3.41, 8.03], [8.26, 3.11, 6.52], [5.65, 8.36, 8.11], [4.38, 2.68, 5.1], [6.44, 0.56, 11.27], [8.13, 10.28, 1.58], [0.26, 2.71, 0.91], [2.89, 2.59, 7.14], [10.97, 7.73, 8.72], [2.32, 5.17, 7.63], [9.03, 1.24, 4.28]], "Zr": [[0.65, 9.12, 8.63], [0.66, 0.9, 5.55], [5.37, 7.95, 10.94], [6.8, 5.93, 3.5], [2.18, 7.36, 4.05], [0.09, 8.19, 11.46], [8.68, 11.98, 11.73], [3.15, 8.01, 7.02], [5.25, 8.12, 4.93], [5.76, 10.93, 3.55], [0.23, 2.78, 8.06], [0.66, 12.57, 1.19], [7.13, 5.65, 6.37], [10.4, 9.49, 2.84], [8.81, 6.89, 1.5], [5.82, 10.99, 12.57], [8.22, 2.73, 12.1], [5.61, 3.09, 10.7], [10.33, 1.32, 6.52], [11.88, 2.37, 3.4], [0.47, 5.12, 11.86], [0.78, 11.34, 11.02], [2.91, 3.28, 0.19], [3.12, 9.58, 12.17], [7.95, 8.66, 6.41], [8.47, 8.89, 11.91], [3.7, 10.41, 9.38], [8.89, 11.5, 7.6], [10.44, 10.08, 9.79], [10.92, 1.07, 12.6], [8.28, 1.41, 9.16], [1.23, 4.87, 2.35], [8.01, 4.41, 9.1], [1.6, 3.71, 5.17], [7.54, 5.85, 11.64], [0.72, 1.87, 11.08], [12.55, 5.7, 9.11], [4.09, 3.99, 2.83], [0.26, 6.53, 6.3], [10.85, 9.21, 6.36], [11.82, 7.07, 1.57], [6.02, 8.21, 1.29], [6.92, 0.67, 6.11], [10.33, 6.39, 11.2], [10.64, 4.32, 1.05], [5.32, 0.38, 8.81], [10.12, 5.87, 7.04], [6.78, 2.82, 3.87], [5.4, 1.73, 0.9], [5.51, 3.07, 7.59], [2.71, 6.82, 0.48], [9.78, 7.14, 4.38], [9.41, 4.17, 4.17], [4.12, 5.36, 5.59], [2.77, 3.61, 9.7], [1.06, 9.37, 1.63], [10.49, 12.41, 2.5], [5.18, 5.76, 8.69], [8.21, 7.55, 9.12], [2.32, 1.66, 2.98], [6.88, 10.49, 9.68], [3.51, 0.25, 11.48], [3.18, 10.32, 4.55], [12.42, 11.63, 7.37], [2.52, 7.25, 9.87], [5.49, 5.05, 0.57], [11.11, 10.43, 0.13], [2.15, 0.48, 8.82], [0.35, 11.01, 3.97], [10.79, 3.39, 10.6], [5.58, 10.66, 6.73], [8.45, 11.08, 4.66], [11.3, 0.5, 9.57], [3.72, 0.32, 5.93], [7.53, 0.11, 2.04], [3.53, 11.82, 1.66]]}}, "density": {"method": "The volume that VASP's r²SCAN gave after the learned potential's quench.", "known_error": "Against 31 measured amorphous metals it was 3% high on average, and its root-mean-square error in a change was 9%.", "g_per_cm3": 6.86}, "resistivity": {"method": "Calculated by the Kubo–Greenwood formula, in r²SCAN without spin, by our plane-wave PAW DFT code, at 500 eV on a shifted 3×3×3 mesh. The formula's delta function is broadened to a half-width of 0.1 eV at 1/e of its height. The conductivity is averaged over the axes. The structure is VASP's relaxed one, with no thermal motion, so the temperature enters only by the Fermi function. Spin–orbit coupling, localisation beyond the cell, and a real sample's impurities, voids and surfaces are left out.", "known_error": "It narrowly missed our bar on 93 measured amorphous metals with under 40% of Mn, Fe and Co. It was about 10% low on average, and the root-mean-square error of the logarithm was 26% (32% among films), against 53% for one constant. By a split made afterwards, the 71 that are based on transition metals give 21% against 28%, with 83% of clearly different pairs in the right order, where our bar is 85%. All ten that measure over 300 µΩ cm came out at 0.4 to 0.7 of that. Only one of the 93 held nitrogen, and none was a boride or phosphide of an early transition metal.", "at_300_k_microohm_cm": 154.0, "at_other_broadenings_microohm_cm": {"0.05 eV": 156.0, "0.2 eV": 148.0, "0.4 eV": 145.0}, "notes_on_the_results": {"cautions": ["Among the checked alloys that were calculated at 100 to 200 µΩ cm, one constant did as well as this method (22%), so a small difference from another such alloy may not be real."]}}, "density_of_states": {"method": "Our sums over the same levels, in r²SCAN without spin, by our plane-wave PAW DFT code, each broadened by exp(−x²/s²) with s = 0.15 eV, and counting both spins.", "known_error": "It wasn't checked against measurements. A measured Sommerfeld coefficient is larger than the bare one, by the electrons' coupling to vibrations and spins.", "at_the_fermi_level_per_ev_and_atom": 1.0}, "run_times": ["r²SCAN ground state and Kubo–Greenwood sums in our DFT code (100 atoms): 402 s on 16 vCPUs (AMD EPYC)."]}